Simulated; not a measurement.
{"formula": "Sr12Au5N2", "space_group": "C2/m", "property": "Mössbauer parameters", "of": {"nucleus": "197Au"}, "method": {"name": "r²SCAN", "program": "dft", "known_error": "Those of linear gold(I) were 11 to 38% too small, and those of square-planar gold(III) up to 1.9 mm/s off, most of all where the measured one is near zero."}, "notes": ["Spin–orbit coupling is left out, which can move the gradients at and beside Au. In our tests it moved some heavy elements' by next to nothing, and Bi's in Bi₂Se₃ by over half.", "The line was fitted to shifts from −1.47 to +2.45 mm/s, so one outside that range may be further off."], "caution": "Some of these results are doubtful; see the notes after them.", "values": {"sites": {"Au1": {"isomer_shift_mm_per_s": null, "quadrupole_splitting_mm_per_s": 1.28, "Vzz_1e21_V_per_m2": 11.8, "asymmetry": 0.31, "Vzz_axis": "at 39° to its shortest bond (to Sr)"}, "Au2": {"isomer_shift_mm_per_s": null, "quadrupole_splitting_mm_per_s": -0.15}, "Au3": {"isomer_shift_mm_per_s": null, "quadrupole_splitting_mm_per_s": -0.41, "Vzz_1e21_V_per_m2": -3.87, "asymmetry": 0.04, "Vzz_axis": "towards a neighbouring Sr"}}}, "structure": {"cell": {"a": 17.096, "b": 7.978, "c": 9.829, "beta": 106.86}, "sites": [["Sr", "4i", 0.0024, 0, 0.3224], ["Sr", "4i", 0.4999, 0, 0.6842], ["Sr", "8j", 0.1493, 0.2493, 0.0725], ["Sr", "8j", 0.1592, 0.2577, 0.5819], ["Au", "2a", 0, 0, 0], ["Au", "4i", 0.307, 0, 0.1484], ["Au", "4i", 0.3102, 0, 0.6601], ["N", "4h", 0, 0.2456, 0.5]], "relaxed_in": "r²SCAN", "starting_structure": "a calculated one from the Alexandria database"}, "ground_state": {"method": "r²SCAN", "program": "dft", "energy_above_hull_meV_per_atom": 43, "magnetic_order": "none"}, "notes_on_the_results": {"notes": ["The parameters are for atoms at rest. Velocities are for the γ ray of 77.3 keV. The splitting has the sign of eQVzz, for the ground level's tabulated quadrupole moment Q of +547 mb (Stone, IAEA, INDC(NDS)-0833, 2021). A site's number counts its element's sites in the structure's order.", "At Au1 the isomer shift comes out as +8.21 mm/s.", "At Au2 the isomer shift comes out as +7.89 mm/s.", "At Au2, a coarser mesh of k-points changes the quadrupole splitting by 0.04 mm/s.", "So its gradient, in 10²¹ V/m², isn't given as a value: Vzz = −1.35 at 56° to its shortest bond (to Sr) and η = 0.52.", "At Au3 the isomer shift comes out as +7.79 mm/s.", "At Au3, a coarser mesh of k-points changes the quadrupole splitting by 0.06 mm/s.", "By Löwdin's projections in the DFT code, Au1's d orbitals hold 9.70 electrons, and dxy + dx²−y² − (dxz + dyz)/2 − dz² is +0.01, with z along the axis of Vzz; Au2's d orbitals hold 9.70 electrons, and dxy + dx²−y² − (dxz + dyz)/2 − dz² is 0.00, with z along the axis of Vzz; Au3's d orbitals hold 9.69 electrons, and dxy + dx²−y² − (dxz + dyz)/2 − dz² is 0.00, with z along the axis of Vzz. These counts move charge from anions to cations, so they compare only between sites with like neighbours, and to about 0.03 electron. A positive imbalance makes Vzz more positive, but uneven p orbitals, which aren't counted, often outweigh it.", "The isomer shift is against a source in Pt, from the density at the nucleus by a straight line that is fitted to the measured shifts of 12 sites. It misses those by nearly a fifth of their range, so the shift isn't given as a value."]}, "run_times": {"this_property": ["r²SCAN single point with electric field gradients (19 atoms, 300 k-points): 66 s on 16 vCPUs (Intel Xeon).", "r²SCAN single point with electric field gradients on a coarser k-mesh as a check (19 atoms, 135 k-points): 3.7 min on 4 vCPUs (Intel Xeon).", "r²SCAN single point (19 atoms, 135 k-points): 59 s on 16 vCPUs (Intel Xeon).", "Together these used 48 vCPU-minutes."]}}